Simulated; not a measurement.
{"step": "TiCpCl3* → Ti(cyclo[CCHCHCHCH])Cl3* + H*", "abbreviations": {"Cp": "cyclopentadienyl, C5H5"}, "face": "Ti₅Si₃(0001)", "about": "Part of a network of reactions for the thermal atomic layer deposition of Ti5Si3 on itself. The slab was cut from the crystal at rev-vdW-DF2's lattice (a = 7.444, c = 5.105 Å), and is 7.7 Å thick, with its lowest 53% of atoms held and Si and Ti outermost. In rev-vdW-DF2 it had the lowest surface energy of 13 endings of 3 low-index faces that aren't polar, each in its smallest cell, at chemical potentials midway between those of the film's equilibria with its two neighbouring solids. It's a magnet in rev-vdW-DF2, with up to 0.3 μB on an atom, and the learned potentials that proposed its structures take no spin. In rev-vdW-DF2's tests of this slab with Cl, CO and an adatom, a finer k-mesh than the energies' moved an energy of adsorption by up to 0.005 eV (0.2%), and more held layers by 0.08 eV (3.8%), where the percentages are of those energies' mean size. The moments lie in the slab's held underside, and the calculated crystal has none. They vary by a few μB a cell with the method and the k-mesh, at little cost in energy. r²SCAN+rVV10 would make the clean slab a stronger magnet, and 10 meV an atom lower than without spin, but that state isn't used.", "method": "Plane-wave PAW DFT in our DFT code. rev-vdW-DF2 made the structures and vibrations, from starts that learned potentials proposed, and r²SCAN+rVV10, optB88-vdW and RPBE are single points on those structures. optB88-vdW is close kin to rev-vdW-DF2, so their agreement shows little, and RPBE has no dispersion, so it binds large fragments too weakly. A star marks what is adsorbed. Each fragment is alone in its cell on a clean face, where a film that grows is crowded and rough. Energies are electronic, with no zero-point energy unless they say so. The slab is Ti54Si36, with its lowest 48 atoms held, in a cell of 1.44 nm² by 27.5 Å, with a dipole correction. Its k-mesh is 2×2 shifted for structures and 3×3 shifted for energies, which are extrapolated from a Gaussian smearing of 0.2 eV. Each energy had a search for lower electronic states. rev-vdW-DF2's also tested for a magnet, and the other methods have spin only where it found one. Wavenumbers are with the slab held still, so by the reduced mass the stretch of a bond to one of its atoms is too low, by up to about half where that atom is much the lighter. Reactants and products are each at their lowest found, and apart, from runs that aren't among those timed here. For a metal complex that any cycle doses, a whole silane, H2, O2, O3 and N2O, that is only among the forms in which it lands from the gas. Free molecules and solids were relaxed in rev-vdW-DF2 too, in cells and meshes of their own, and each method has one cutoff for them and the slab. Atoms count as bonded within 1.22 times the sum of their covalent radii plus 0.1 Å, and hollows of different stacking aren't told apart.", "search": "The learned potential PET-MAD began 18 scans and 40 guesses with the bonds half made, and refined the lowest, which it also tried at 24 other places. Another learned potential climbed from 32 copies of the lowest tops. A second search began from a low pose of TiCpCl3* that DFT had relaxed, and DFT also tried pulling that apart. DFT tried 3 of the lowest paths, and a lower one may exist. Moves between sites and conformers are taken to be faster than the step. One calculator jumped between all these structures, which is the likely cause of any warning on its trajectory's energy.", "known_errors": ["Against 15 barriers of small molecules on Ru, Rh, Ir and NiAl, derived from measurements (three are those of functionals that match molecular beams, one of them RPBE), the mean absolute error was 0.41 eV (46% of the mean size) in rev-vdW-DF2, 0.50 (55%) in r²SCAN+rVV10, 0.35 (39%) in optB88-vdW and 0.16 (18%) in RPBE. On average rev-vdW-DF2 put the 7 from the gas 0.56 eV (77%) too low, the 5 splittings on the surface 0.29 eV (31%) too low and the 3 recombinations 0.28 eV (22%) too high. In rev-vdW-DF2, 29 differences between them of over 0.2 eV (0.87 on average) were 58% off, and 86% had the right sign. So rev-vdW-DF2 missed our pass mark (0.2 eV and 25%, with differences under 50% off and 85% right in sign). RPBE met it. Trends between faces are barely tested. No measured case had a halogen, a precursor or a large ligand, or was on Mo or a silicide.", "In all 26 whole reactions that were checked against tabulated enthalpies (of metal halides, carbonyls and RuO₄), all four methods put the way from the gaseous precursor to the film too far uphill, by a mean 1.6 to 1.9 eV a molecule (47% to 57% of the mean size). Their spread doesn't show this error, and how it's shared among the steps is unknown.", "A random 162 steps were searched again on PET-MAD alone, about three times as hard and from another seed. In rev-vdW-DF2 its top was over 0.1 eV lower (about 14% of a typical barrier) in 24, and that much higher in 11. Only 10 of the lower ones were converged saddles that lead to the products, and those were at most 0.5 eV lower.", "As a test of the program alone, VASP made r²SCAN+rVV10 single points on the same structures for 1099 steps of smaller fragments without spin. Its barriers differed from our DFT code's by a mean 0.004 eV (0.6% of their mean size), and by at most 0.03."], "outcome": "On the lowest proposed path DFT found no saddle, and its start relaxed straight to the products. The top is no stationary point: DFT relaxed it with its reacting coordinates held where PET-MAD's path was highest, and with springs on any other bond within the adsorbate that was about to part.", "top_above_the_reactants_eV": {"r²SCAN+rVV10": 0.76, "RPBE": 0.84}, "top_above_the_free_molecule_eV": {"r²SCAN+rVV10": -1.93, "optB88-vdW": -1.83, "RPBE": -0.2, "signs": "agree"}, "reaction_energy_eV": {"rev-vdW-DF2": -2.32, "r²SCAN+rVV10": -2.31, "optB88-vdW": -2.06, "RPBE": -1.33, "range": "0.99 eV, 49% of their mean size (0.26 eV without RPBE)", "signs": "agree"}, "rates": {"about": "By transition-state theory, at kT/h over the highest in free energy of the top and the two sides, with no tunnelling, diffusion or count of equivalent paths. Where two fragments meet, a constant is per site, and is to be multiplied by both coverages. The adsorbate's atoms vibrate harmonically on a rigid slab, with imaginary modes and those under 50 cm⁻¹ raised to that, which understates the entropy of what is loosely bound.", "°C": [200, 300, 400], "forward": {"rev-vdW-DF2_zero_point_change_to_the_top_eV": -0.17, "rev-vdW-DF2_prefactor_over_the_top_at_300_°C_per_s": "3.1e+12", "log10_rate_constant_per_s": {"rev-vdW-DF2": [6.0, 7.2, 8.0], "r²SCAN+rVV10": [6.2, 7.3, 8.1], "optB88-vdW": [6.1, 7.2, 8.1], "RPBE": [5.4, 6.7, 7.6], "range": [0.8, 0.6, 0.5], "range_without_RPBE": [0.2, 0.1, 0.1]}}, "backward": {"rev-vdW-DF2_zero_point_change_to_the_top_eV": 0.04, "rev-vdW-DF2_prefactor_over_the_top_at_300_°C_per_s": "3.0e+13", "log10_rate_constant_per_s": {"rev-vdW-DF2": [-19.9, -14.0, -9.9], "r²SCAN+rVV10": [-19.7, -13.9, -9.8], "optB88-vdW": [-17.1, -11.8, -8.0], "RPBE": [-10.1, -5.9, -3.0], "range": [9.8, 8.1, 6.9], "range_without_RPBE": [2.8, 2.2, 1.9]}}, "from_the_gas": {"about": "Of an ideal gas that is trapped at every collision, and then either leaves or takes this step, on 15 sites a nm².", "collisions_per_site_and_s_at_10_Pa": [5500.0, 5000.0, 4600.0], "log10_chance_per_collision": {"rev-vdW-DF2": [0.0, 0.0, 0.0], "r²SCAN+rVV10": [0.0, 0.0, 0.0], "optB88-vdW": [0.0, 0.0, 0.0], "RPBE": [-2.8, -3.2, -3.5], "range": [2.8, 3.2, 3.5], "range_without_RPBE": [0.0, 0.0, 0.0]}}}, "in_rev-vdW-DF2": {"apart": {"TiCpCl3*": "Ti to 2 Ti; Cl to 1 Ti (×3)", "Ti(cyclo[CCHCHCHCH])Cl3*": "Ti to 3 Si and 4 Ti; C to 1 Si and 2 Ti; C to 3 Ti; H to 1 Ti; C to 1 Ti (×3); Cl to 1 Ti (×3)", "H*": "H to 3 Ti"}, "along_the_path": {"top": {"eV_against_the_top_on_the_structures_mesh": 0.0, "parting_C4–H5_Å": 1.35, "bonded": "C to 1 Ti; H to 1 Ti; Cl to 1 Ti (×2)"}, "after": {"eV_against_the_top_on_the_structures_mesh": -1.1, "parting_C4–H5_Å": 2.58, "bonded": "Ti to 3 Ti; C to 1 Ti; H to 3 Ti; Cl to 1 Ti (×2)"}}, "at_the_top": {"bonds_to_the_slab_Å": {"C4–Ti(s)": [2.23], "H5–Ti(s)": [1.89], "Cl13–Ti(s)": [2.46], "Cl14–Ti(s)": [2.46]}, "own_bonds_Å": {"Ti1–C2": 2.28, "Ti1–C4": 2.31, "C2–C4": 1.46, "Ti1–H5": 2.15, "C4–H5": 1.35, "Ti1–C6": 2.28, "C4–C6": 1.46, "Ti1–C8": 2.37, "C6–C8": 1.42, "Ti1–C10": 2.37, "C2–C10": 1.42, "C8–C10": 1.41, "Ti1–Cl12": 2.25, "Ti1–Cl13": 2.37, "Ti1–Cl14": 2.37}, "bader_charge_e": -0.98, "bader_charges_e": {"Ti1": 1.73, "C2": -0.16, "C4": -0.37, "C6": -0.16, "C8": -0.11, "C10": -0.11, "Cl12": -0.56, "Cl13": -0.64, "Cl14": -0.64}, "work_function_eV": {"clean": 4.54, "with_it": 4.47}, "d_band_centre_of_the_bonded_atoms_when_clean_eV": 0.95, "moment_of_the_cell_μB": {"clean": 2.07, "with_it": 2.0}, "largest_move_of_a_slab_atom_Å": 0.22, "wavenumbers_cm-1": "231i 44 46 63 74 89 125 147 172 176 198 213 228 284 289 341 363 433 459 569 631 742 810 829 841 851 873 908 997 1036 1060 1106 1150 1264 1331 1401 1412 1454 3123 3124 3136 3147", "structure_Å": "Ti1 0.00 0.00 3.34; C2 -1.14 -1.95 3.06; H3 -2.18 -1.90 2.73; C4 0.00 -1.98 2.16; H5 0.00 -0.89 1.38; C6 1.15 -1.95 3.05; H7 2.18 -1.90 2.73; C8 0.71 -1.99 4.40; H9 1.35 -1.97 5.28; C10 -0.70 -2.00 4.40; H11 -1.34 -1.98 5.28; Cl12 0.00 1.14 5.27; Cl13 1.96 0.98 2.43; Cl14 -1.96 0.98 2.43; Ti(s) 0.00 -2.10 -0.07; Ti(s) 1.61 0.72 0.01; Ti(s) -1.61 0.72 0.01"}}, "notes": ["TiCpCl3* is taken as it lands from the gas, with no full bond from its Ti to the slab. A form with one may be much lower, and may be the one in which it lands on another face.", "Another path has a saddle in rev-vdW-DF2, at +0.18 eV from this top."], "doubts": ["Some of these results are doubtful; see the notes after them."], "notes_on_the_results": {"doubts": ["TiCpCl3* has no spin in r²SCAN+rVV10, which would make the slab a stronger magnet. Its energy includes rev-vdW-DF2's change with spin less the clean slab's, of -0.01 eV.", "TiCpCl3* had the program's warning on its electronic state: unconfirmed state.", "Ti(cyclo[CCHCHCHCH])Cl3* has no spin in r²SCAN+rVV10, which would make the slab a stronger magnet. Its energy includes rev-vdW-DF2's change with spin less the clean slab's, of -0.04 eV.", "Ti(cyclo[CCHCHCHCH])Cl3* had the program's warning on its electronic state: changed order, unconfirmed state.", "Ti(cyclo[CCHCHCHCH])Cl3* is 0.88 eV higher in rev-vdW-DF2 in the lowest pose found with no bond past the usual limit.", "H* has no spin in r²SCAN+rVV10, which would make the slab a stronger magnet. Its energy includes rev-vdW-DF2's change with spin less the clean slab's, of -0.03 eV.", "H* had the program's warning on its electronic state: changed order, unconfirmed state.", "The top has no spin in r²SCAN+rVV10, which would make the slab a stronger magnet. Its energy includes rev-vdW-DF2's change with spin less the clean slab's, of -0.01 eV.", "The top had the program's warning on its electronic state: unconfirmed state.", "On PET-MAD the molecule broke as it landed in 40 of 112 tries, so it probably also has a faster way to split than this one."]}, "run_times": ["a search for a fragment's poses with the learned potential PET-MAD (104 atoms): 1,333 s on 16 vCPUs (AMD EPYC).", "a search for a step's saddles with the learned potential PET-MAD, 2 runs (104 atoms): 1,567 to 3,300 s each on 16 vCPUs (Intel Xeon).", "rev-vdW-DF2 search for a saddle and its ends in our DFT code, with the learned potential PET-MAD choosing the steps, 4 runs (104 atoms): 2,383 to 24,723 s each on 16 vCPUs (AMD EPYC, Intel Xeon).", "rev-vdW-DF2 relaxation of a slab in our DFT code (90 atoms): 360 s on 16 vCPUs (AMD EPYC).", "rev-vdW-DF2 single point on a slab in our DFT code, with a search for lower electronic states, 4 runs (90 to 104 atoms): 72 to 3,225 s each on 16 vCPUs (AMD EPYC).", "r²SCAN+rVV10 single point on a slab in our DFT code, with a search for lower electronic states, 2 runs (90 to 104 atoms): 168 to 895 s each on 16 vCPUs (AMD EPYC, Intel Xeon).", "optB88-vdW single point on a slab in our DFT code, with a search for lower electronic states (90 atoms): 2,312 s on 16 vCPUs (Intel Xeon).", "RPBE single point on a slab in our DFT code, with a search for lower electronic states (90 atoms): 973 s on 16 vCPUs (AMD EPYC).", "searches for saddles and their ends with a learned potential, and not DFT (104 atoms): 28 s on one shared H100.", "rev-vdW-DF2 single point on a slab in our DFT code, with a search for lower electronic states (104 atoms): 2,503 s on 32 vCPUs (Intel Xeon).", "optB88-vdW single point on a slab in our DFT code, with a search for lower electronic states (104 atoms): 1,495 s on 32 vCPUs (Intel Xeon).", "RPBE single point on a slab in our DFT code, with a search for lower electronic states (104 atoms): 1,525 s on 32 vCPUs (Intel Xeon).", "rev-vdW-DF2 force constants of an adsorbate by finite differences in our DFT code, 3 runs (104 atoms): 1,821 to 2,768 s each on 16 vCPUs (AMD EPYC, Intel Xeon)."]}